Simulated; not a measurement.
{"formula": "Rb2CuScBr6", "space_group": "Fm-3m", "property": "electric field gradients and quadrupole couplings", "method": {"name": "r²SCAN+rVV10", "program": "dft", "known_error": "In our tests on 74 crystals, 83 quadrupole couplings of various elements lay typically 10% from the measured ones, and within 25% four times in five, though small ones can be far off."}, "notes": ["The gradients are for atoms at rest. Vzz is the tensor's principal value of largest size. A coupling is the size of eQVzz/h, for the isotope's tabulated quadrupole moment Q (Stone, IAEA, INDC(NDS)-0833, 2021).", "The remaining notes are on the crystal's structure and ground state.", "r²SCAN binds monovalent Cu in halides too weakly against divalent Cu and the metal, by 0.3 to 0.5 eV for each Cu atom in our tests against measurement. So it makes the real CuCl, CuBr and CuI unstable, and halides with less Cu too stable.", "r²SCAN+rVV10 puts Cu's and Ag's filled d levels too high, so such a compound's gap is typically 1 to 2 eV too narrow, and can close."], "structure": {"cell": {"a": 10.541}, "sites": [["Rb", "8c", 0.25, 0.25, 0.25], ["Cu", "4a", 0, 0, 0], ["Sc", "4b", 0.5, 0.5, 0.5], ["Br", "24e", 0.2495, 0, 0]], "relaxed_in": "r²SCAN+rVV10", "starting_structure": "a calculated one from the Open Quantum Materials Database"}, "values": {"sites": {"Rb": {"Vzz_1e21_V_per_m2": 0.0}, "Cu": {"Vzz_1e21_V_per_m2": 0.0}, "Sc": {"Vzz_1e21_V_per_m2": 0.0}, "Br": {"Vzz_1e21_V_per_m2": 18.2, "asymmetry": 0.0, "Vzz_axis": "along ⟨100⟩ (along its bonds to Cu and Sc)", "isotope": "79Br", "quadrupole_coupling_size_MHz": 136, "highest_NQR_line_MHz": 67.8}}}, "ground_state": {"method": "r²SCAN+rVV10", "program": "dft", "energy_above_hull_meV_per_atom": 36, "magnetic_order": "none"}, "notes_on_the_results": {"notes": ["Among the atoms of Br, Vzz lies along 3 different directions.", "By Löwdin's projections, Br's p orbital along the axis of Vzz holds 1.75 electrons, and the two across it 1.91 each on average. These counts move charge from anions to cations, so they compare only between sites with like neighbours, and to about 0.03 electron. In our tests an imbalance of under 0.2 electron followed the gradient poorly."]}, "run_times": {"this_property": ["r²SCAN+rVV10 single point with electric field gradients (10 atoms, 5×5×5 k-mesh): 8 s on 4 vCPUs (AMD EPYC).", "r²SCAN+rVV10 single point (10 atoms, 5×5×5 k-mesh): 8 s on 4 vCPUs (AMD EPYC).", "Together these used 64 vCPU-seconds."]}}